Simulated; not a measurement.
{"formula": "Cs3Eu2Cl9", "space_group": "P-3m1", "property": "refractive index and optical absorption", "method": {"name": "r²SCAN+rVV10 by independent particles, moved to HSE06's gap, without excitons, local fields, phonons or spin–orbit coupling", "program": "dft", "known_error": "We have no test on magnets, and in our tests on 54 other crystals with direct gaps over 1.2 eV, it missed the refractive index measured below the gap by 3% on average."}, "notes": ["Spin–orbit coupling, which is left out, splits a partly filled f shell, and may change the gap and this spectrum markedly.", "The onsets share the error of HSE06's gap. We have no test on trivalent europium, whose empty 4f level may set the gap, and in our tests on three chalcogenides of divalent europium, whose gaps start from 4f levels, HSE06 was 1 to 1.5 eV narrower than the measured gap.", "The remaining notes are on the crystal's structure and ground state.", "r²SCAN puts Eu's filled 4f levels too high, which narrows the gap of a compound of divalent Eu or closes it, and its volume can be 5% too small. It also binds trivalent Eu too weakly, by about 0.6 eV for each Eu atom beyond its usual error, in our test against measurement.", "Beside the open 4f shell of trivalent Ce, Eu or Yb, the gap in r²SCAN+rVV10 usually opens at the 4f levels, and was 4 to 8 times too narrow in our tests on five oxides.", "r²SCAN+rVV10 can choose the wrong magnetic order, or give one to a crystal that really has none."], "caution": "Some of these results are doubtful; see the notes after them.", "values": {"refractive_index_at_long_wavelengths": 1.74, "electronic_permittivity": 3.02, "refractive_index_at_589_nm": 1.84, "refractive_index_at_589_nm_by_polarisation": {"across c": 1.85, "along c": 1.84}, "birefringence_at_long_wavelengths": 0.002, "birefringence_at_589_nm": 0.004, "abbe_number": null, "onset_of_direct_absorption_at_1_per_μm_eV": 2.32, "onset_above_band_gap_eV": 0.09, "onset_of_direct_absorption_at_10_per_μm_eV": 2.79, "direct_absorption_at_589_nm_per_μm": 0, "efficiency_of_an_ideal_solar_cell_0.5_μm_thick_by_direct_absorption_percent": 14.2}, "structure": {"cell": {"a": 7.538, "c": 9.242}, "sites": [["Cs", "1a", 0, 0, 0], ["Cs", "2d", "1/3", "2/3", 0.3511], ["Eu", "2d", "1/3", "2/3", 0.8164], ["Cl", "3e", 0.5, 0, 0], ["Cl", "6i", 0.1633, 0.8367, 0.6718]], "relaxed_in": "r²SCAN+rVV10", "starting_structure": "a calculated one, made by putting other elements into a structure from the Materials Project or the Crystallography Open Database and relaxing it with the learned potential PET-OMat"}, "ground_state": {"method": "r²SCAN+rVV10", "program": "dft", "energy_above_hull_meV_per_atom": 32, "magnetic_order": "ferromagnetic", "kind_of_order_is_decided_in_this_method": false}, "notes_on_the_results": {"notes": ["Every transition is moved up by 2.09 eV, which makes the least direct gap 2.26 eV, as in HSE06. The band gap in HSE06 is 2.23 eV, and without phonons nothing is absorbed between the two.", "The transition across r²SCAN+rVV10's least direct gap, at Γ, is forbidden or nearly so: its Kane energy 2|p|²/m is under 0.01 eV. No transition at that point up to 3.0 eV higher has a mean Kane energy of 1 eV.", "Some polarisation reaches 1 per μm at 2.31 eV, and at 2.57 eV all of them do, a spread of 0.26 eV. By axis, it is first reached at 2.31 eV across c and 2.57 eV along c. In between, the strongest absorption falls back to 1.5 per μm, at 2.46 eV.", "Up to 9 eV, the mean ε₂, smoothed by 0.1 eV, has peaks of 1.8 at 2.9 eV, 1.1 at 3.6 eV, 0.29 at 5.5 eV and 2.6 at 8.4 eV.", "The mean index rises by 0.2104 from 656 to 486 nm, for an Abbe number of 4.0, which doesn't count, since the crystal absorbs at or near those wavelengths.", "Sunlight (AM1.5G) offers 10.1 mA/cm² above the band gap of 2.23 eV, of which a film 500 nm thick on a mirror, with no reflection at its front, absorbs 8.0. With only the radiative loss of a perfect absorber with that gap, a film's efficiency would be 14.2%. That is as uncertain as the absorption near the edge.", "The shift exceeds the gap that it corrects, so the strength of the absorption near the edge is uncertain. Where that absorption is strong, the index is uncertain too, even at long wavelengths. In a magnet one shift for all transitions is crude, and those within an ion's own shell, which colour many such crystals, are missing. r²SCAN+rVV10 misplaces the f levels of Eu, so the transitions from or to them are unreliable.", "The remaining notes are on the crystal's structure and ground state.", "The crystal's relaxation began in space group P321 with 14 atoms in the primitive cell, and ended within 0.03 Å of the higher symmetry of space group P-3m1.", "Another structure of this formula, one built by analogy with a form of Cs₃Y₂Cl₉, in space group R-3c, lies 16 meV per atom below the crystal.", "Its Eu has a moment of about 6 μB, which marks it as trivalent, or nearly so. The real trivalent ion has no moment in its ground state, since its orbital moment, which is left out here, cancels its spin. r²SCAN+rVV10 also puts its one empty majority-spin 4f level at or just above the Fermi level, which closes any real gap or makes it far too narrow.", "The magnetic order is undecided, since the lowest states are too close to rank with confidence."]}, "run_times": {"this_property": ["HSE06 single point with band energies (14 atoms, 18 k-points, bands at 2 k-points, spin-polarised): 1.9 min on 16 vCPUs (Intel Xeon).", "r²SCAN+rVV10 single point with independent-particle optics (14 atoms, 100 k-points, 171 bands, k·p interpolation between the k-points, spin-polarised): 1.8 min on 16 vCPUs (Intel Xeon).", "r²SCAN+rVV10 single point with independent-particle optics (14 atoms, 100 k-points, 1 k-point for the optics, 43 empty bands, spin-polarised): 70 s on 16 vCPUs (Intel Xeon).", "Together these used 77 vCPU-minutes."]}}